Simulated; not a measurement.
{"formula": "Ca2PbMgBr8", "space_group": "P2/m", "property": "effective masses", "method": {"name": "r²SCAN+rVV10 without spin–orbit coupling or phonons, as the bare bands' conductivity masses, averaged over each edge's carriers at 300 K", "program": "The DFT code and BoltzTraP2 26.3.1", "known_error": "Without spin–orbit coupling, masses in compounds of Tl, Pb, Bi, Po or At can be far off, and in our tests on two lead chalcogenides were about four times the measured ones or more."}, "notes": ["A carrier's mass is the harmonic mean over directions.", "The distance to the next band is the least at one k-point, among the states within 0.1 eV of the edge.", "Spin–orbit coupling on its heavy atoms can change the masses markedly.", "Coordinates of k are in the reciprocal axes of the conventional cell.", "The remaining notes are on the crystal's structure and ground state.", "Without spin–orbit coupling, the gap in r²SCAN+rVV10 of a halide of Tl or Pb is typically about 10% too narrow.", "With spin–orbit coupling a gap in r²SCAN+rVV10 is usually too narrow, so it needn't be nearer the real one than the gap without."], "values": {"electron_mass_mₑ": 0.85, "electron_masses_by_direction_mₑ": {"along b": 0.37, "at 2° from the normal to the ab plane": 1.4, "at 2° from a": 13}, "electron_density_of_states_mass_mₑ": 2.1, "effective_density_of_conduction_states_at_300_K_per_cm3": 7.8e+19, "conduction_bottom_at": "near k = (0.32, 0, 0)", "distance_to_the_next_conduction_band_eV": 0.34, "hole_mass_mₑ": 0.88, "hole_masses_by_direction_mₑ": {"along b": 0.61, "at 10° from [10−1]": 0.68, "at 14° from [101]": 3.5}, "hole_density_of_states_mass_mₑ": 1.1, "effective_density_of_valence_states_at_300_K_per_cm3": 2.7e+19, "valence_top_at": "zone-boundary point k = (0.5, 0.5, 0)", "distance_to_the_next_valence_band_eV": 0.46}, "structure": {"cell": {"a": 6.447, "b": 8.57, "c": 6.825, "beta": 90.33}, "sites": [["Ca", "2i", 0, 0.2603, 0], ["Pb", "1g", 0.5, 0, 0.5], ["Mg", "1h", 0.5, 0.5, 0.5], ["Br", "2m", 0.2386, 0, 0.8595], ["Br", "2n", 0.2557, 0.5, 0.8298], ["Br", "4o", 0.2602, 0.2768, 0.3474]], "relaxed_in": "r²SCAN+rVV10", "starting_structure": "a calculated one from the Alexandria database"}, "ground_state": {"method": "r²SCAN+rVV10", "program": "dft", "energy_above_hull_meV_per_atom": 37, "magnetic_order": "none"}, "run_times": {"this_property": ["r²SCAN+rVV10 single point with band energies, 5 runs (12 atoms, 36 k-points): from 12 s (bands at 52 k-points) to 18 s (bands at 320 k-points) on 16 vCPUs (Intel Xeon), summing to 78 s.", "r²SCAN+rVV10 single point with band energies (12 atoms, 36 k-points, bands at 1 k-point): 14 s on 4 vCPUs (Intel Xeon).", "BoltzTraP2, band interpolation and Boltzmann transport (12 atoms, 3 bands, 551 irreducible k-points): 3 s on 4 vCPUs (AMD EPYC).", "Together these used 22 vCPU-minutes."]}}